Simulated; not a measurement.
{"material": "amorphous Si₆₉Zr₁₇Ba₁₄ oxide", "family": "silicate glasses and oxynitrides", "design": {"base": "Si", "second": "Zr", "second_percent": 17, "third": "Ba", "third_percent": 14, "fourth": null, "fourth_percent": 0, "nitrogen": 0}, "nominal_atomic_percent": {"Ba": 4.9, "O": 65.03, "Si": 24.13, "Zr": 5.94}, "method": "One cell of this glass, which learned potentials quenched from the melt and DFT then relaxed. One cell's values scatter about the glass's. Springs kept the hot anions from pairing. So fast a quench leaves more disorder than a real glass has, and the composition may really crystallise or unmix. VASP then calculated the cells in r²SCAN+rVV10 at one k-point, without spin. A cell counts as relaxed if no force is over 0.15 eV/Å. A learned potential proposes how the ions follow a strain or a field, and directions in which it slides are pinned. That can leave one cell's modulus a fifth too high. The moduli are Voigt's averages, an upper bound. Neighbours are counted within 1.32 times the cation's usual distance to its three nearest anions, and their means are over the cations. The mean bond length averages each kind of bond's median. The formation energy is from the elements' crystals and molecules, whose runs had their own cutoff and k-meshes, with no correction. The electrons' responses are plain r²SCAN's. The spectrum is of independent electrons on a finer mesh, with the empty bands raised by HSE06's shift. Tauc's line is fitted where α is 30,000 to 200,000 per cm, and no gap is given where it ends well below the cells' lowest transitions. The index is at 633 nm, from ε∞ in a finite field, with that spectrum's dispersion.", "check_against_measurements": {"summary": "Against measurements on dense films and bulk glasses of oxides and oxynitrides, this method's mean error, and its root-mean-square error in a change, were: density 1% low and 5% (45 cases); Young's modulus 18% low and 21% (29 cases); index 1% high and 3% (34 cases); dielectric constant κ 3% low and 37% (76 cases); Tauc gap 13% low and 23% (31 cases, and 1 with no value). Over amorphous materials of all sorts, they were 1% high and 2% for 50 bond lengths, and 1% high and 13% for 53 coordination numbers. No formation energy or thermal conductivity was compared.", "properties": {"density": {"bar": "met", "least_change_taken_as_resolved": "12%"}, "Young's modulus": {"bar": "missed, with an error in a change of 21% (23% among films), against a bar of 11% and 64% for predicting no change", "least_change_taken_as_resolved": "26%"}, "refractive index": {"bar": "missed, with an error in a change of 4.1% among films, against a bar of 3.5% and 19% for predicting no change", "least_change_taken_as_resolved": "7%"}, "dielectric constant κ": {"bar": "missed, with an error in a change of 37% (45% among films), against a bar of 15% and 90% for predicting no change", "least_change_taken_as_resolved": "57%"}, "Tauc gap": {"bar": "missed, with an error in a change of 23%, against a bar of 9% and 39% for predicting no change", "least_change_taken_as_resolved": "26%"}, "mean bond length": {"bar": "missed, with an error in a change of 2.7% among films, against a bar of 2% and 22% for predicting no change", "least_change_taken_as_resolved": "4%"}, "mean coordination number": {"bar": "missed, with an error in a change of 13% (15% among films), against a bar of 10% and 69% for predicting no change", "least_change_taken_as_resolved": "17%"}}}, "atoms_in_the_cell": {"Ba": 5, "O": 67, "Si": 25, "Zr": 6}, "density_g_per_cm3": 3.197, "youngs_modulus_gpa": 54.09, "mean_coordination": 4.583, "mean_bond_length_angstrom": 1.958, "formation_energy_ev_per_atom": -3.13, "bulk_modulus_gpa": 36.88, "shear_modulus_gpa": 21.54, "failures": [], "structure_from_the_learned_potential": {"cubic_cell_side_angstrom": 11.583, "positions_angstrom": {"Ba": [[3.66, 6.083, 8.037], [7.31, 1.849, 8.518], [5.927, 7.15, 11.173], [0.827, 1.74, 3.129], [9.253, 5.266, 1.731]], "O": [[0.783, 5.7, 0.694], [0.499, 9.923, 6.932], [3.773, 0.096, 9.544], [7.097, 7.016, 3.107], [0.924, 3.87, 5.298], [9.939, 1.513, 10.611], [5.274, 2.048, 4.967], [1.954, 1.77, 9.166], [3.12, 1.597, 0.129], [0.14, 7.247, 5.249], [7.43, 3.242, 2.044], [0.513, 1.045, 0.445], [7.294, 0.993, 3.67], [8.584, 5.449, 9.65], [2.553, 3.518, 7.449], [1.169, 5.268, 9.6], [3.199, 10.796, 2.38], [10.625, 9.424, 3.716], [4.274, 1.661, 7.424], [5.687, 9.073, 5.643], [0.994, 9.522, 2.016], [8.236, 9.984, 4.121], [9.86, 0.256, 2.926], [5.427, 10.48, 7.787], [2.703, 4.173, 11.465], [2.542, 8.776, 4.082], [5.571, 9.687, 2.709], [7.618, 0.686, 0.514], [3.282, 7.228, 10.434], [5.145, 3.27, 0.503], [9.959, 9.283, 1.176], [1.287, 11.147, 4.145], [2.186, 9.861, 10.82], [6.062, 5.965, 8.792], [3.989, 8.778, 0.836], [0.568, 1.721, 6.714], [9.149, 5.266, 4.885], [8.358, 7.302, 8.202], [7.792, 4.755, 7.152], [11.156, 5.331, 7.372], [6.416, 5.427, 5.026], [4.154, 11.285, 5.636], [6.395, 11.31, 9.981], [4.692, 9.282, 10.013], [0.056, 3.523, 11.146], [11.575, 5.014, 3.161], [2.224, 6.506, 2.807], [5.433, 4.86, 2.588], [9.532, 0.377, 8.312], [5.202, 11.145, 0.671], [9.506, 10.44, 10.464], [7.428, 9.676, 0.277], [4.657, 7.069, 3.739], [10.833, 7.009, 9.449], [4.207, 3.069, 9.634], [7.152, 0.905, 6.397], [7.708, 3.116, 5.106], [1.329, 7.231, 7.9], [10.06, 11.4, 5.484], [10.108, 2.579, 1.448], [11.217, 7.317, 2.218], [0.164, 11.454, 9.396], [6.999, 5.198, 0.514], [2.773, 6.662, 5.511], [2.73, 1.991, 5.31], [3.364, 9.05, 6.896], [8.843, 7.835, 10.855]], "Si": [[7.788, 4.66, 5.508], [1.212, 4.664, 11.104], [4.453, 10.105, 1.655], [4.125, 1.309, 5.82], [4.984, 10.707, 9.305], [7.562, 5.827, 8.355], [0.306, 6.163, 8.532], [10.976, 2.151, 0.129], [1.646, 2.823, 6.25], [3.784, 2.963, 11.258], [11.103, 8.926, 2.276], [3.332, 8.747, 10.86], [0.753, 6.112, 2.269], [9.254, 6.955, 9.539], [6.236, 4.097, 1.366], [4.621, 9.956, 6.48], [6.657, 11.115, 11.579], [1.974, 10.099, 3.211], [3.051, 7.176, 4.041], [8.993, 9.341, 11.491], [9.688, 10.71, 4.094], [10.208, 0.142, 9.759], [3.248, 2.386, 8.485], [6.876, 1.687, 5.062], [5.901, 6.018, 3.593]], "Zr": [[11.185, 0.037, 7.078], [6.69, 8.862, 4.001], [1.51, 8.394, 6.275], [11.173, 5.427, 5.313], [1.958, 0.299, 10.563], [8.406, 1.464, 2.134]]}}, "structure_relaxed_by_dft": {"cubic_cell_side_angstrom": 11.604, "positions_angstrom": {"Ba": [[3.723, 6.182, 8.072], [7.263, 1.781, 8.43], [5.905, 7.237, 11.378], [0.825, 1.706, 3.172], [9.419, 5.168, 1.198]], "O": [[0.801, 5.669, 0.707], [0.447, 9.91, 6.974], [3.747, 0.053, 9.462], [7.093, 7.044, 3.125], [0.917, 3.869, 5.267], [9.983, 1.52, 10.624], [5.25, 2.027, 4.912], [1.983, 1.822, 9.172], [3.208, 1.536, 0.072], [0.117, 7.266, 5.256], [7.552, 3.291, 1.977], [0.583, 1.066, 0.418], [7.338, 1.08, 3.632], [8.643, 5.486, 9.723], [2.566, 3.567, 7.44], [1.232, 5.274, 9.622], [3.206, 10.836, 2.467], [10.597, 9.43, 3.698], [4.32, 1.73, 7.424], [5.663, 9.063, 5.642], [0.988, 9.58, 2.049], [8.217, 10.079, 4.085], [9.916, 0.272, 2.917], [5.454, 10.421, 7.82], [2.718, 4.117, 11.506], [2.543, 8.755, 4.087], [5.563, 9.649, 2.725], [7.632, 0.694, 0.504], [3.257, 7.242, 10.505], [5.185, 3.246, 0.522], [9.992, 9.359, 1.143], [1.277, 11.118, 4.243], [2.159, 9.891, 10.828], [6.087, 6.108, 8.987], [3.915, 8.834, 0.879], [0.563, 1.753, 6.743], [9.144, 5.258, 5.114], [8.412, 7.285, 8.193], [7.645, 4.752, 7.282], [11.235, 5.31, 7.391], [6.419, 5.436, 5.059], [4.145, 11.303, 5.699], [6.357, 11.335, 10.016], [4.68, 9.288, 10.082], [0.046, 3.551, 11.136], [11.49, 5.06, 3.153], [2.185, 6.478, 2.841], [5.517, 4.845, 2.583], [9.55, 0.406, 8.289], [5.212, 11.154, 0.714], [9.508, 10.486, 10.434], [7.447, 9.707, 0.261], [4.632, 7.005, 3.739], [10.893, 6.988, 9.482], [4.243, 3.098, 9.645], [7.061, 0.779, 6.328], [7.658, 3.1, 5.267], [1.352, 7.245, 7.919], [10.079, 11.435, 5.473], [10.192, 2.566, 1.43], [11.24, 7.358, 2.138], [0.167, 11.505, 9.386], [7.007, 5.194, 0.427], [2.752, 6.655, 5.542], [2.72, 1.979, 5.347], [3.351, 9.055, 6.916], [8.892, 7.889, 10.84]], "Si": [[7.75, 4.657, 5.633], [1.253, 4.658, 11.121], [4.437, 10.136, 1.705], [4.134, 1.312, 5.832], [4.976, 10.685, 9.323], [7.549, 5.858, 8.473], [0.354, 6.153, 8.549], [11.047, 2.146, 0.102], [1.641, 2.853, 6.259], [3.836, 2.937, 11.273], [11.114, 8.962, 2.256], [3.294, 8.77, 10.911], [0.713, 6.126, 2.276], [9.312, 6.993, 9.535], [6.298, 4.101, 1.34], [4.618, 9.953, 6.505], [6.654, 11.145, 0.006], [1.972, 10.105, 3.267], [3.036, 7.148, 4.062], [9.018, 9.394, 11.483], [9.698, 10.746, 4.08], [10.226, 0.164, 9.739], [3.272, 2.446, 8.481], [6.854, 1.672, 5.049], [5.924, 6.011, 3.611]], "Zr": [[11.213, 0.041, 7.062], [6.722, 8.875, 4.028], [1.484, 8.406, 6.284], [11.169, 5.432, 5.317], [1.978, 0.303, 10.531], [8.469, 1.488, 2.1]]}}, "run_times": ["melt and quench on the learned potential PET-MAD-S 1.6 (with VASP's single points, to correct its pressure), 6 runs (100 to 103 atoms): 5,910 to 16,957 s each on 4 vCPUs (AMD EPYC).", "r²SCAN+rVV10 relaxation in VASP, 6 runs (100 to 103 atoms): 210 to 1,277 s each on 16 vCPUs (AMD EPYC, Intel Xeon).", "r²SCAN response to a field in VASP, 4 runs (100 atoms): 1,305 to 2,478 s each on 16 vCPUs (AMD EPYC, Intel Xeon).", "r²SCAN response to a field in VASP (again, by damped steps, as the Born charges had missed their sum rule) (100 atoms): 3,129 s on 16 vCPUs (AMD EPYC).", "r²SCAN+rVV10 force constants in VASP, 4 runs (100 atoms): 407 to 631 s each on 16 vCPUs (AMD EPYC, Intel Xeon).", "r²SCAN+rVV10 elastic constants in VASP, 6 runs (100 to 103 atoms): 548 to 2,102 s each on 16 vCPUs (AMD EPYC).", "HSE06 levels in VASP, 4 runs (100 atoms): 208 to 404 s each on 16 vCPUs (AMD EPYC, Intel Xeon).", "r²SCAN optical spectrum in VASP, 4 runs (100 atoms): 624 to 1,015 s each on 16 vCPUs (AMD EPYC, Intel Xeon)."]}